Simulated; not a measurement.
{"formula": "ZnP4", "space_group": "P4_12_12", "property": "electronic permittivity and Born charges", "method": {"name": "HSE06 perturbation theory, with the ions held, on the structure from r²SCAN", "program": "dft", "known_error": "In our tests of HSE06 on 19 crystals without moments, the electronic permittivity was typically 2% from the measured one, and at worst 35% too low."}, "notes": ["Those differ slightly, which adds to the error of any difference between the runs, and can by itself fail a check.", "The indices and the reflectance, at normal incidence, hold well below the gap and above the vibrations, and the polarisability is by Clausius and Mossotti's relation. A single permittivity is a mean over directions, and the single index and the reflectance follow from the mean electronic permittivity. The principal indices are listed lowest first, and the birefringence is their spread.", "Tensors have x along a and y in the plane of a and b, and a Born tensor is that of the atom at its site's listed position, with a row for each direction of the field. An element's sites are numbered in the structure's order.", "The remaining notes are on the crystal's structure and ground state.", "The gap in r²SCAN is typically 20 to 30% too narrow, by our tests."], "caution": "Some of these results are doubtful; see the notes after them.", "values": {"electronic_permittivity": 11.6, "refractive_index": 3.4, "principal_refractive_indices": [3.374, 3.413, 3.413], "birefringence": 0.039, "reflectance_below_the_gap": 0.298, "electronic_polarisability_Å3_per_formula_unit": 17.0, "electronic_permittivity_tensor": [[11.6, 0, 0], [0, 11.6, 0], [0, 0, 11.4]], "born_charges_e": [{"site": "Zn", "mean": 2.79, "tensor": [[2.83, 0.18, -0.28], [0.18, 2.83, 0.28], [0, 0, 2.71]]}, {"site": "P1", "mean": -1.32, "tensor": [[-1.15, -0.32, 0.02], [0.2, -1.29, -0.01], [-0.26, 0.2, -1.53]]}, {"site": "P2", "mean": -0.07, "tensor": [[0.01, -0.63, 0.07], [-0.59, -0.39, -0.17], [-0.02, -0.3, 0.17]]}]}, "structure": {"cell": {"a": 5.021, "c": 14.531}, "sites": [["Zn", "4a", 0.1969, 0.1969, 0], ["P", "8b", 0.0122, 0.8988, 0.1251], ["P", "8b", 0.0748, 0.6813, 0.799]], "relaxed_in": "r²SCAN", "starting_structure": "a calculated one from the Materials Project"}, "ground_state": {"method": "r²SCAN", "program": "dft", "energy_above_hull_meV_per_atom": 57, "magnetic_order": "none"}, "notes_on_the_results": {"notes": ["The field's first k-mesh was too coarse, so HSE06's response is from a finer one.", "Where the gap without exact exchange is narrow or closed, as it is here, HSE06's electronic permittivity can be far off.", "The structure's stability wasn't tested in HSE06. In r²SCAN a vibration at Γ is imaginary, at 25i cm⁻¹."]}, "run_times": {"this_property": ["HSE06 single point (20 atoms, 32 k-points): 31 s on 16 vCPUs (AMD EPYC).", "HSE06 DFPT permittivity and Born charges with their ground state (20 atoms, 32 k-points): 19 min on 32 vCPUs (AMD EPYC).", "r²SCAN DFPT permittivity and Born charges with their ground state (20 atoms, 32 k-points): 69 s on 16 vCPUs (AMD EPYC).", "r²SCAN DFPT permittivity and Born charges with their ground state (20 atoms, 72 k-points, further k-points of its own for the field's response): 30 s on 16 vCPUs (AMD EPYC).", "HSE06 DFPT permittivity and Born charges with their ground state (20 atoms, 147 k-points, further k-points of its own for the field's response): 4.2 min on 32 vCPUs (AMD EPYC).", "Together these used 13 vCPU-hours."]}}